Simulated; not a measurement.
{"formula": "CaPd3Ti4O12", "space_group": "Im-3", "property": "band gap", "method": {"name": "HSE06, without phonons or spin–orbit coupling, but for the values that name the coupling", "program": "dft", "known_error": "We have no test on such crystals, and in our tests on nine compounds of Pd, Pt or Ir without moments, none an oxide, fluoride or chloride, HSE06 missed the measured gap by 0.3 eV on average, either way."}, "notes": ["The remaining notes are on the crystal's structure and ground state.", "The measured crystal that matches it was made under high pressure, and may be only metastable at normal pressure."], "structure": {"cell": {"a": 7.494}, "sites": [["Ca", "2a", 0, 0, 0], ["Pd", "6b", 0, 0.5, 0.5], ["Ti", "8c", 0.25, 0.25, 0.25], ["O", "24g", 0, 0.1791, 0.2946]], "relaxed_in": "r²SCAN", "starting_structure": "a measured one from the Crystallography Open Database"}, "values": {"band_gap_eV": 2.14, "gap_type": "direct", "valence_top_at": "Γ", "conduction_bottom_at": "Γ", "least_direct_gap_eV": 2.14, "band_gap_with_spin_orbit_eV": 2.13}, "ground_state": {"method": "r²SCAN", "program": "dft", "energy_above_hull_meV_per_atom": 80, "band_gap_eV": 0.78, "magnetic_order": "none"}, "notes_on_the_results": {"notes": ["The gap with spin–orbit coupling is HSE06's, less the 0.01 eV that the coupling takes from the gap in r²SCAN on this structure."]}, "run_times": {"this_property": ["HSE06 single point with band energies (20 atoms, 5×5×5 k-mesh, bands at 2 k-points): 50 s on 16 vCPUs (AMD EPYC).", "r²SCAN+SOC single point with band energies (20 atoms, 5×5×5 k-mesh, with a search for the band edges over many further k-points): 86 s on 16 vCPUs (AMD EPYC).", "Together these used 36 vCPU-minutes.", "Of these, the runs added for a study of the band edges with spin–orbit coupling (methods run: r²SCAN+SOC) used 23 vCPU-minutes.", "A calculation may also rest on runs that weren't added for it."]}}